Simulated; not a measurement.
{"subject": "Diffusion of one Cu adatom on bare GaAs(110)", "series": ["Adatoms on bare GaAs(110), in which the adatom changes", "Cu adatoms on bare faces of compounds and semiconductors, in which the substrate changes"], "substrate": "The cell has Ga₃₀As₃₀ and one adatom, in 11.98 × 11.30 Å at 90°, and is 24.0 Å high. The slab was cut from the bulk crystal, with 5 atomic layers and a bare, relaxed back. The lowest 2 are held. Its lattice constants are r²SCAN+rVV10's. The clean slab was relaxed in each semilocal method, also from one random shake, which found nothing lower by over 0.02 eV.", "method": {"r²SCAN+rVV10": "Plane-wave PAW in the DFT code, with a cutoff of 450 eV (the middle of a smooth one), 2 × 2 k-points shifted off Γ, Gaussian smearing of 0.01 eV extrapolated to zero, and a dipole correction. Spin is collinear, with a free moment. Each site and saddle is converged to 0.03 eV/Å on DFT's own forces, and each saddle's DFT curvature along its path is negative or nearly zero, unless a doubt says otherwise. Forces had an SCF tolerance of 1e-6 eV an atom, which is looser than the default. Each energy had the default, and the program's search for lower electronic states.", "rev-vdW-DF2": "Converged in the same way in the same cell, with a cutoff of 420 eV. r²SCAN+rVV10's points didn't give its barriers, so it had a search of its own, from those paths.", "PBEsol": "Converged in the same way in the same cell, with a cutoff of 420 eV. r²SCAN+rVV10's points didn't give its barriers, so it had a search of its own, from those paths.", "HSE06+D3(BJ)": "Single points on r²SCAN+rVV10's structures, at 420 eV, with the search for lower electronic states. D3 has its published weights, under which its coefficients can jump along a path, so the barriers are HSE06's without it. Only each route's highest saddle was repeated.", "search": "The learned potential PET-MAD-S v1.6.0, corrected to this case's 164 r²SCAN+rVV10 points, proposed the structures. From 16 unlike places it found 10 sites and traced 18 paths between sites. Exchange with the surface's atoms isn't covered. Every energy here is DFT's, but which sites a saddle joins, and the stability of each point in other directions, rest on that corrected potential. Its last rounds also let routes stop at minima beneath the surface that lie above the lowest site, and those then count among its sites.", "left_out": "The energies have no zero-point or thermal part, and no spin–orbit coupling. The cell is neutral, and the surface has no defects but those named."}, "known_errors": ["Against 87 measured barriers on flat faces, mostly of metals, r²SCAN+rVV10's median error is 26% (0.08 eV), more often too high than too low, which misses our mark of 20%. Between cases that share an adatom or a substrate and differ by over 0.1 eV, it has the right order in 169 of 186 pairs, with a mean error of 47% of the mean difference. The measurements have errors too, and those of different laboratories sometimes differ severalfold. Only 9 of them aren't on metals (Ge(001), Si(001), TiO2(110), graphene), and there the median error is 31% (0.09 eV), or 26% in PBEsol.", "Against 26 measured adsorption energies of metal atoms, nearly all on metals, r²SCAN+rVV10's median error is 26% (0.53 eV; always guessing the measured median gives 15%), and it binds too strongly in 21. That misses our mark of 10%.", "A harder search from other starts, begun on another potential, was made for 19 random cases of this sort (4 slower ones, on the less symmetric faces above all, had not ended, and may do worse). It changed 1 of 18 barriers by over 0.03 eV (+0.12 eV), and 3 more had a value in only one of the searches. Rearranged structures are only met by chance, and it met one over 0.1 eV below the usual search's lowest in 4 of those cases. In one its lowest site was 0.1 eV (3%) lower.", "Thicker or wider slabs of this sort weren't tried with an adatom."], "meanings": "An adsorption energy is from the clean slab and the free atom, and is negative where the atom binds. A barrier for hopping is the highest saddle on the lowest route that was found from the adatom's lowest site to a copy of it, less that site's energy. A structure counts as rearranged, and not as a site, if an atom of the slab has left its place, or if the adatom lies over 2 Å below where it would touch the slab from above (by covalent radii).", "doubts": ["Some of these results are doubtful; see the notes after them."], "energies_eV": {"barrier for hopping, in the easiest direction": {"r²SCAN+rVV10": 0.125, "rev-vdW-DF2": 0.085, "PBEsol": 0.078, "HSE06": 0.109}, "barrier for hopping, in any other direction": {"r²SCAN+rVV10": 0.44, "rev-vdW-DF2": 0.379, "HSE06": 0.524}, "adsorption energy": {"r²SCAN+rVV10": -2.474, "rev-vdW-DF2": -2.102, "PBEsol": -2.516, "HSE06+D3(BJ)": -2.108}}, "not_found": ["The barrier for hopping in any other direction isn't given in PBEsol, as its search lost r²SCAN+rVV10's route beneath the surface, which happens if a minimum there falls below the site. "], "agreement_between_methods": ["The barrier for hopping spans 0.047 eV among these 4 methods, or 47% of their mean size.", "The adsorption energy spans 0.414 eV among these 4 methods, or 18% of their mean size.", "They agree on the sign of each energy that more than one of them gives."], "rates_per_second": {"about": "At 25, 100, 250 and 400 °C, for crossing one copy of that saddle from the site that its barrier counts from, by transition-state theory with no tunnelling or recrossing. Every method takes r²SCAN+rVV10's prefactors, which treat the adatom alone, on a held slab, as a quantum harmonic oscillator. The prefactors haven't been checked against measurements, and an error of 0.1 eV in a barrier changes a rate 49-fold at 25 °C and 5.6-fold at 400 °C.", "hopping, in the easiest direction": {"prefactor": "2.4e12, 2.4e12, 2.4e12, 2.4e12 (from vibrations of 1.5, 2.8 and 5.5 THz at the site, and 2.2 and 4.6 THz across the saddle)", "note": "The barrier is under 3 kT from 100 °C in rev-vdW-DF2 and PBEsol, and from 250 °C in r²SCAN+rVV10 and HSE06. The motion is then no longer by separate hops, and the rate is only a scale.", "r²SCAN+rVV10": "1.9e10, 4.9e10, 1.5e11, 2.8e11", "rev-vdW-DF2": "8.8e10, 1.7e11, 3.6e11, 5.5e11", "PBEsol": "1.2e11, 2.1e11, 4.2e11, 6.2e11", "HSE06": "3.5e10, 8.1e10, 2.1e11, 3.6e11", "fastest_over_slowest": "6.2, 4.3, 2.8, 2.2"}, "hopping, in any other direction": {"prefactor": "2.4e12, 2.4e12, 2.4e12, 2.4e12 (assumed to be that for hopping in the easiest direction, so these rates may be tenfold off or more)", "r²SCAN+rVV10": "8.8e4, 2.7e6, 1.4e8, 1.2e9", "rev-vdW-DF2": "9.5e5, 1.8e7, 5.3e8, 3.5e9", "HSE06": "3.4e3, 2.0e5, 2.1e7, 2.8e8", "fastest_over_slowest": "2.8e2, 91, 25, 12"}}, "routes_in_r²SCAN+rVV10": {"barrier for hopping, in the easiest direction": "The route runs along the [1-10] chains. On the corrected potential the route has 3 moves, of 2.1, 1.0 and 1.0 Å, and advances by (4.0, 0.0) Å.", "barrier for hopping, in any other direction": "The route runs across the [1-10] chains. On the corrected potential the route has 7 moves, of 1.2, 0.9, 1.5, 0.7, 2.3, 1.6 and 1.0 Å, and advances by (4.0, 5.7) Å. It stops at a minimum beneath the surface. "}, "sites_and_saddles_in_r²SCAN+rVV10": {"lowest site": {"nearest_neighbours_A": "1 As at 2.37, 1 Ga at 2.39, 1 As at 2.53, 1 Ga at 2.64", "height_over_the_clean_slab's_outermost_atom_A": 0.01, "most_displaced_atom_of_the_slab": "Ga, by 0.45 Å", "adatom's_Bader_charge_e": 0.14, "adatom's_Hirshfeld_moment_muB": 0.24, "cell's_moment_muB": 1.0, "highest_filled_and_lowest_empty_level_at_the_sampled_k_points_from_the_vacuum_eV": {"r²SCAN+rVV10": [-4.79, -4.17], "HSE06+D3(BJ)": [-4.83, -3.9]}, "atoms_around_the_adatom_A": "Cu 0.00 0.00 0.00; As 1.01 -2.14 -0.06; Ga -0.92 2.19 -0.27; As -0.96 0.60 -2.27; Ga 1.04 -0.85 -2.27; Ga -1.02 -3.30 -0.70; As -2.93 -2.03 -0.01; Ga -2.92 -0.85 -2.20; As 1.08 3.61 0.03; As 3.05 0.57 -2.23; Ga 3.05 2.42 -0.64"}, "saddle of the hop in the easiest direction": {"energy_over_the_lowest_site_eV": 0.125, "nearest_neighbours_A": "1 Ga at 2.38, 1 As at 2.46, 1 Ga at 2.65, 1 As at 2.81", "height_over_the_clean_slab's_outermost_atom_A": -0.07, "most_displaced_atom_of_the_slab": "Ga, by 0.51 Å", "adatom's_Bader_charge_e": 0.2, "adatom's_Hirshfeld_moment_muB": 0.15, "cell's_moment_muB": 1.0, "highest_filled_and_lowest_empty_level_at_the_sampled_k_points_from_the_vacuum_eV": {"r²SCAN+rVV10": [-4.47, -3.94], "HSE06+D3(BJ)": [-4.5, -3.7]}, "adatom's_rough_share_of_the_motion_along_the_path": 0.73, "atoms_around_the_adatom_A": "Cu 0.00 0.00 0.00; Ga -1.79 1.55 -0.23; As 0.32 -2.43 0.00; Ga 0.31 -1.34 -2.26; As -1.70 0.09 -2.24; As 0.32 2.88 0.15; Ga 2.34 1.79 -0.56; As 2.35 0.04 -2.23; Ga -1.70 -3.68 -0.59"}, "saddle of the hop in another direction": {"energy_over_the_lowest_site_eV": 0.44, "nearest_neighbours_A": "1 As at 2.35, 2 As at 2.43, 1 Ga at 2.59, 2 Ga at 2.60", "height_over_the_clean_slab's_outermost_atom_A": -0.55, "most_displaced_atom_of_the_slab": "Ga, by 0.19 Å", "adatom's_Bader_charge_e": 0.18, "adatom's_Hirshfeld_moment_muB": 0.05, "cell's_moment_muB": 1.0, "highest_filled_and_lowest_empty_level_at_the_sampled_k_points_from_the_vacuum_eV": {"r²SCAN+rVV10": [-4.14, -3.95], "HSE06+D3(BJ)": [-4.04, -3.74]}, "adatom's_rough_share_of_the_motion_along_the_path": 0.33, "atoms_around_the_adatom_A": "Cu 0.00 0.00 0.00; As 0.00 1.48 -1.82; As 1.95 -1.30 0.64; As -1.95 -1.30 0.64; Ga 0.00 -2.59 -0.06; Ga -2.01 -0.05 -1.64; Ga 2.01 -0.05 -1.64; Ga 0.00 3.19 -0.10"}, "other site 1": {"energy_over_the_lowest_site_eV": 0.033, "nearest_neighbours_A": "1 Ga at 2.44, 1 As at 2.55, 1 As at 2.58, 1 As at 2.60", "height_over_the_clean_slab's_outermost_atom_A": 0.12, "most_displaced_atom_of_the_slab": "Ga, by 0.50 Å", "adatom's_Bader_charge_e": 0.19, "adatom's_Hirshfeld_moment_muB": 0.24, "cell's_moment_muB": 1.0, "highest_filled_and_lowest_empty_level_at_the_sampled_k_points_from_the_vacuum_eV": {"r²SCAN+rVV10": [-4.79, -4.21]}, "atoms_around_the_adatom_A": "Cu 0.00 0.00 0.00; Ga -0.04 2.41 -0.39; As 1.88 -1.72 -0.16; As -0.04 0.91 -2.42; As -1.95 -1.71 -0.16; Ga 1.94 -0.52 -2.37; Ga -0.04 -3.03 -0.83; Ga -2.01 -0.52 -2.37"}, "other site 2": {"energy_over_the_lowest_site_eV": 0.108, "nearest_neighbours_A": "1 Ga at 2.42, 1 As at 2.58, 1 As at 2.63, 1 Ga at 2.65, 1 Ga at 2.69, 1 As at 2.85", "height_over_the_clean_slab's_outermost_atom_A": -0.22, "most_displaced_atom_of_the_slab": "Ga, by 0.61 Å", "adatom's_Bader_charge_e": 0.23, "adatom's_Hirshfeld_moment_muB": 0.1, "cell's_moment_muB": 1.0, "highest_filled_and_lowest_empty_level_at_the_sampled_k_points_from_the_vacuum_eV": {"r²SCAN+rVV10": [-4.41, -3.91]}, "atoms_around_the_adatom_A": "Cu 0.00 0.00 0.00; Ga -2.06 1.26 -0.04; As 0.12 -2.57 0.14; As 0.09 2.61 0.31; Ga 0.07 -1.55 -2.14; Ga 2.15 1.57 -0.40; As -1.93 -0.12 -2.10; As 2.13 -0.17 -2.09"}, "other site 3, beneath the surface": {"energy_over_the_lowest_site_eV": 0.129, "place": "beneath the surface", "nearest_neighbours_A": "2 Ga at 2.48, 1 As at 2.48, 2 As at 2.50, 1 Ga at 2.53", "height_over_the_clean_slab's_outermost_atom_A": -1.02, "most_displaced_atom_of_the_slab": "Ga, by 0.16 Å", "adatom's_Bader_charge_e": 0.19, "adatom's_Hirshfeld_moment_muB": 0.01, "cell's_moment_muB": 1.0, "highest_filled_and_lowest_empty_level_at_the_sampled_k_points_from_the_vacuum_eV": {"r²SCAN+rVV10": [-4.02, -3.85]}, "atoms_around_the_adatom_A": "Cu 0.00 0.00 0.00; Ga 2.14 1.22 0.29; Ga -2.14 1.22 0.29; As 0.00 2.26 1.03; As -2.04 -0.69 -1.27; As 2.04 -0.69 -1.27; Ga 0.00 -2.24 -1.18; As 0.00 -3.28 1.04; Ga 0.00 3.52 -1.14; Ga 2.00 0.79 -3.24; Ga -2.00 0.79 -3.24; As 0.00 2.20 -3.21"}}, "in_the_other_searches": {"rev-vdW-DF2": {"lowest site": {"nearest_neighbours_A": "1 Ga at 2.47, 2 As at 2.56, 1 As at 2.74", "size_of_the_adatom's_moment_muB": 0.21}, "saddle of the easiest hop": {"nearest_neighbours_A": "1 Ga at 2.41, 1 As at 2.42, 1 Ga at 2.80", "size_of_the_adatom's_moment_muB": 0.16}}, "PBEsol": {"lowest site": {"nearest_neighbours_A": "1 Ga at 2.46, 2 As at 2.52, 1 As at 2.53", "size_of_the_adatom's_moment_muB": 0.2}, "saddle of the easiest hop": {"nearest_neighbours_A": "1 Ga at 2.38, 1 As at 2.41, 1 Ga at 2.57, 1 As at 2.63", "size_of_the_adatom's_moment_muB": 0.15}}}, "clean_surface": {"band_edges_on_a_Γ_centred_2x2_mesh_from_the_vacuum_eV": {"r²SCAN+rVV10": [-5.17, -4.16], "HSE06+D3(BJ)": [-5.33, -4.0]}, "the_same_at_the_k_points_of_the_adatom's_runs,_which_can_miss_the_edges": {"r²SCAN+rVV10": [-5.54, -3.85], "HSE06+D3(BJ)": [-5.7, -3.67]}}, "free_atom": {"moment_muB": {"r²SCAN+rVV10": 1.0, "rev-vdW-DF2": 1.0, "PBEsol": 1.0, "HSE06+D3(BJ)": 1.0}}, "notes_on_the_results": {"doubts": ["The search in r²SCAN+rVV10 ended with a site or path that DFT hadn't converged and that might change a barrier.", "The search met a structure in which the atom has gone beneath the surface, or displaced or reacted with its atoms, and which is 0.09 eV lower in rev-vdW-DF2 and 0.13 eV lower in PBEsol. So any barriers are those of a metastable adatom, and the barrier to that structure, which wasn't calculated, may be lower.", "For the saddle of the hop in another direction, the program warned in HSE06+D3(BJ) that the gap may close between the k-points."]}, "run_times": ["r²SCAN+rVV10 relaxation of a clean slab (60 atoms): 88 s on 16 vCPUs (AMD EPYC).", "search for sites and paths on the learned potential PET-MAD-S v1.6.0 (61 atoms): 173 s on 8 vCPUs (AMD EPYC).", "r²SCAN+rVV10 single points that steer the search in the DFT code, 26 runs (61 atoms): 38 to 306 s each on 16 vCPUs (AMD EPYC, Intel Xeon).", "search for sites and paths on the learned potential PET-MAD-S v1.6.0, corrected to the DFT points so far, 25 runs (61 atoms): 182 to 1,213 s each on 8 vCPUs (AMD EPYC, Intel Xeon).", "r²SCAN+rVV10 points that settle a minimum, and its search for lower states, in the DFT code, 6 runs (61 atoms): 321 to 720 s each on 16 vCPUs (AMD EPYC, Intel Xeon).", "r²SCAN+rVV10 points that settle a saddle, and its search for lower states, in the DFT code, 14 runs (61 atoms): 164 to 1,285 s each on 16 vCPUs (AMD EPYC, Intel Xeon).", "r²SCAN+rVV10 single point of a clean slab, with the search for lower states, in the DFT code (60 atoms): 107 s on 16 vCPUs (AMD EPYC).", "r²SCAN+rVV10 states of a free atom in the DFT code (1 atoms): 31 s on 8 vCPUs (AMD EPYC).", "r²SCAN+rVV10 single point of a clean slab, for its band edges, in the DFT code (60 atoms): 7 s on one H200.", "r²SCAN+rVV10 single points for the adatom's vibrations in the DFT code, 2 runs (61 atoms): 252 to 398 s each on 16 vCPUs (AMD EPYC, Intel Xeon).", "rev-vdW-DF2 relaxation of a clean slab, 2 runs (60 atoms): 38 to 86 s each on 16 vCPUs (AMD EPYC, Intel Xeon).", "rev-vdW-DF2 single point of a clean slab, with the search for lower states, in the DFT code (60 atoms): 60 s on 16 vCPUs (AMD EPYC).", "rev-vdW-DF2 states of a free atom in the DFT code (1 atoms): 23 s on 8 vCPUs (AMD EPYC).", "rev-vdW-DF2 points that settle a minimum, and its search for lower states, in the DFT code, 9 runs (61 atoms): 201 to 1,332 s each on 16 vCPUs (AMD EPYC, Intel Xeon).", "rev-vdW-DF2 points that settle a saddle, and its search for lower states, in the DFT code, 6 runs (61 atoms): 242 to 978 s each on 16 vCPUs (AMD EPYC, Intel Xeon).", "rev-vdW-DF2 single points that steer the search in the DFT code, 12 runs (61 atoms): 28 to 220 s each on 16 vCPUs (AMD EPYC, Intel Xeon).", "PBEsol relaxation of a clean slab, 2 runs (60 atoms): 19 to 67 s each on 16 vCPUs (AMD EPYC, Intel Xeon).", "PBEsol single point of a clean slab, with the search for lower states, in the DFT code (60 atoms): 86 s on 16 vCPUs (Intel Xeon).", "PBEsol states of a free atom in the DFT code (1 atoms): 11 s on 8 vCPUs (AMD EPYC).", "PBEsol points that settle a minimum, and its search for lower states, in the DFT code, 4 runs (61 atoms): 222 to 479 s each on 16 vCPUs (AMD EPYC, Intel Xeon).", "PBEsol points that settle a saddle, and its search for lower states, in the DFT code, 7 runs (61 atoms): 216 to 617 s each on 16 vCPUs (AMD EPYC, Intel Xeon, Intel Xeon 6975P-C).", "PBEsol single points that steer the search in the DFT code, 10 runs (61 atoms): 51 to 144 s each on 16 vCPUs (AMD EPYC, AMD EPYC 9755, Intel Xeon).", "HSE06+D3(BJ) single point of a clean slab, with the search for lower states, in the DFT code (60 atoms): 33 s on one H200.", "HSE06+D3(BJ) states of a free atom in the DFT code (1 atoms): 22 s on 8 vCPUs (AMD EPYC).", "HSE06+D3(BJ) single point of a clean slab, for its band edges, in the DFT code (60 atoms): 12 s on one H200.", "HSE06+D3(BJ) single points, with the search for lower states, in the DFT code (61 atoms): 112 s on one H100."]}